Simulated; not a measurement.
{"formula": "IrPdZnSn", "space_group": "I-4m2", "property": "optical response and colour of a metal", "method": {"name": "r²SCAN", "program": "dft", "known_error": "In our tests on 21 metals, its reflectance near 633 nm missed the measured one by 4 percentage points in the median, but by 19 to 28 in copper, TiN and AuAl₂, and in an earlier test by 38 in VN."}, "notes": ["The spectrum is that of independent particles, without local fields or spin–orbit coupling. The free electrons' damping isn't calculated, but taken as 0.1 eV. The transitions between bands are smeared by 0.1 eV, and their lifetimes, which would smooth peaks and dips, are left out.", "A reflectance is a flat surface's at normal incidence, and the colour is that of its mirror reflection in daylight. They and ε are means over polarisations. The film is free-standing and has that mean ε, and the sunlight is AM1.5G. The sphere is far smaller than the wavelength, and a value for a range is a mean over photon energy.", "The lowest plasmon is taken as the first energy at which ε₁ rises through zero with an ε₂ under 2, or under 5 if that zero is sharp. The strongest peak of energy loss can lie far higher. Over 8 eV ε₁ often grazes zero, so the plasmon can be many eV wide, and another zero could have counted. Its energy hasn't been tested against measurement."], "structure": {"cell": {"a": 4.158, "c": 7.194}, "sites": [["Ir", "2a", 0, 0, 0], ["Pd", "2b", 0, 0, 0.5], ["Zn", "2c", 0, 0.5, 0.25], ["Sn", "2d", 0, 0.5, 0.75]], "relaxed_in": "r²SCAN", "starting_structure": "a calculated one from the Alexandria database"}, "values": {"unscreened_plasma_energy_of_free_electrons_eV": 6.28, "least_unscreened_plasma_energy_over_polarisations_eV": 5.08, "polarisation_of_plasmon_and_onset": "along c", "lowest_plasmon_eV": 15.7, "interband_onset_eV": null, "reflectance_percent": {"450 nm": 43, "550 nm": 48, "633 nm": 50, "650 nm": 51}, "permittivity_at_633_nm": {"ε1": -0.99, "ε2": 12}, "interband_ε2": {"0.5 eV": 29, "0.75 eV": 25, "1 eV": 24, "1.25 eV": 15, "1.5 eV": 12, "2 eV": 12, "3 eV": 11, "5 eV": 7.4}, "plasmonic_quality_−ε1/ε2_at_633_nm": 0.08, "colour_CIELAB": {"L*": 75, "a*": 0, "b*": 5, "C*": 5}, "sunlight_absorbed_by_an_opaque_piece_percent": 40, "daylight_through_a_10_nm_film_percent": 33, "width_of_hyperbolic_range_eV": 0.0, "absorption_of_a_small_sphere_in_water_um2_per_um3": {"400 to 700 nm": 19, "700 to 1350 nm": 6.6}, "mean_interband_ε2_from_800_to_2500_nm": 21}, "ground_state": {"method": "r²SCAN", "program": "dft", "energy_above_hull_meV_per_atom": 111, "magnetic_order": "none"}, "notes_on_the_results": {"notes": ["The free electrons' plasma energy is 6.28 eV (5.1 across c and 8.2 along c). The plasmon is given for light polarised along c, where the crystal conducts best. That polarisation's ε₁ first rises through zero at 4.62 eV, but with an ε₂ of 7.4 that is too damped to count as a plasmon. The lowest zero that is sharp, or has little loss, is the plasmon at 15.70 eV.", "Up to 8 eV, the mean ε₂ of the transitions between bands has a local peak of 9.6 at 5.6 eV. For light polarised along c, the ε₂ of the transitions between bands is already over 1 at 0.3 eV, the lowest energy that is looked at, so no onset is given. A clear window, in which it stays under 1 just above the plasmon, is looked for only where the plasmon lies under 5 eV.", "At 633 nm, by axis, ε is 3.0 + 13i across c and −9.0 + 11i along c. Depending on the polarisation, it reflects 43% across c and 65% along c, a contrast of 22 points.", "The absorption of a small sphere of it in water has no strong, clear peak between 0.5 and 5 eV, but rises to 42 μm² per μm³ by 5 eV. The sphere's plasmon needs ε₁ near −3.5 and a small ε₂.", "From 1.72 eV to 4.61 eV, ε₁ is negative for one polarisation and positive for another, and that is the widest of several such stretches. But to count as hyperbolic it has to be larger in size than ε₂ in both, and no such range is 0.05 eV wide. Within that stretch it comes nearest at 2.08 eV, where ε is 3.8 + 14i across c and −7.3 + 10i along c."]}, "run_times": {"this_property": ["r²SCAN single point with independent-particle optics (4 atoms, 972 k-points, 486-point k-mesh for the optics, 62 bands, k·p interpolation between the k-points): 57 s on 4 vCPUs (Intel Xeon)."]}}